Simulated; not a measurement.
{"formula": "Rb3LuCl6", "space_group": "R-3", "property": "relaxed structure and formation energy", "method": {"name": "r²SCAN+rVV10", "program": "dft"}, "notes": ["A learned potential took the relaxation's first steps, and DFT finished it. No distortion of lower symmetry was looked for, except any that an order of spins or orbitals brings, so the crystal may be unstable against one.", "The hull is built from a list of measured and predicted phases of these elements, in the same method. Most of those were relaxed by a learned potential and then loosely by DFT, which in a few left the potential's cell as it was.", "A label such as Rb1 counts that element's sites, in the structure's order.", "The formation energy is relative to bcc Rb, hcp Lu (ferromagnetic in r²SCAN+rVV10, unlike the real metal; the moments lower that metal by about 25 meV per Lu atom) and Cl₂ molecules.", "The gap of a halide in r²SCAN+rVV10 is typically 25 to 35% too narrow, by our tests."], "structure": {"cell": {"a": 8.02, "c": 17.929}, "sites": [["Rb", "3a", 0, 0, 0], ["Rb", "6c", 0, 0, 0.2642], ["Lu", "3b", 0, 0, 0.5], ["Cl", "18f", 0.0441, 0.282, 0.5831]], "relaxed_in": "r²SCAN+rVV10", "before_relaxation": {"source": "a calculated one from the Alexandria database", "space_group": "R-3", "cell": {"a": 8.119, "c": 18.91}, "sites": [["Rb", "3a", 0, 0, 0], ["Rb", "6c", 0, 0, 0.2726], ["Lu", "3b", 0, 0, 0.5], ["Cl", "18f", 0.0426, 0.2789, 0.5801]]}}, "values": {"formation_energy_eV_per_atom": -2.469, "energy_above_hull_meV_per_atom": 35, "cohesive_energy_eV_per_atom": 3.96, "band_gap_eV": 5.71, "gap_is_direct": true, "least_direct_gap_eV": 5.71, "density_g_per_cm3": 3.21, "volume_Å3_per_atom": 33.29, "magnetic_order": "none", "dimensions_of_bonding": 3, "is_polar": false, "nearest_neighbours_Å": {"Lu–Cl": 2.58, "Rb–Cl": 3.16}, "neighbours": {"Rb1": "6 Cl at 3.16 Å [RbCl₆ octahedron, angles 81 to 99°]", "Rb2": "6 Cl (3 at 3.26 and 3 at 3.45 Å)", "Lu": "6 Cl at 2.58 Å [LuCl₆ octahedron]", "Cl": "1 Lu at 2.58 Å and 3 Rb (1 at 3.16, 1 at 3.26 and 1 at 3.45 Å)"}, "lowest_mixture_of_other_formulas": [{"formula": "Rb2LuCl5", "space_group": "C2", "share_of_atoms": 0.8, "formation_energy_eV_per_atom": -2.529, "structure_is_from": "our own calculations"}, {"formula": "RbCl", "space_group": "Pm-3m", "share_of_atoms": 0.2, "formation_energy_eV_per_atom": -2.282, "structure_is_from": "the Materials Project"}], "energy_above_that_mixture_meV_per_atom": 11}, "notes_on_the_results": {"notes": ["The crystal lies 35 meV per atom above another structure of this formula, one from the Materials Project in space group C2/c. That structure has a formation energy of −2.504 eV per atom and 30.5 Å³ per atom, and is listed with 40 atoms in its primitive cell. On its own mesh of k-points, that structure's gap is 5.7 eV in r²SCAN+rVV10.", "The RbCl in the mixture lies 5 meV per atom below its usual form, which is in space group Fm-3m (COD 9009736).", "No moments survive from a start with parallel spins.", "The band gap is direct, at Γ."], "on_the_method": {"known_error": "On compounds with a large volume per atom in our tests, it missed measured formation enthalpies by 0.06 eV per atom and volumes by 1.7% on average. Its competing phases and elements may have used any of our builds. Put on one zero, their energies agreed within 0.13 meV per atom in nine of ten, but about one magnetic run in fifty ended in another state."}}, "run_times": {"relaxation_and_ground_state": ["The learned potential PET-MAD, first guess at the structure, which DFT may not use (10 atoms): 12 s on 4 vCPUs (AMD EPYC).", "r²SCAN+rVV10 single point, 2 runs (10 atoms): 12 s (3×3×3 k-mesh, spin-polarised) and 18 s (5×5×5 k-mesh) on 4 vCPUs (Intel Xeon).", "r²SCAN+rVV10 relaxation (10 atoms, 3×3×3 k-mesh, 5 steps): 14 s on 4 vCPUs (Intel Xeon).", "r²SCAN+rVV10 single point with band energies (10 atoms, 3×3×3 k-mesh, bands at 46 k-points): 7 s on 16 vCPUs (Intel Xeon).", "r²SCAN+rVV10 single point with band energies (10 atoms, 3×3×3 k-mesh, bands at 3 k-points): 9 s on 4 vCPUs (Intel Xeon).", "Together these used 6.2 vCPU-minutes."]}}